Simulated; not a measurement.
{"property": "formation energy and charge levels of a defect in a 2D semiconductor or insulator", "host": "monolayer BiOCl (matlockite type)", "formula": "BiOCl", "defect": "a vacancy on a site of Cl beside a vacancy on a site of Cl in the same plane of atoms", "symbol": "v_Cl–v_Cl", "series": ["Atoms on a site of Cl, beside a vacancy on a site of Cl in the same plane of atoms, in monolayer BiOCl, with what is put in changing", "Monolayers with a vacancy on the site of an anion beside a vacancy on the site of an anion in the same plane of atoms, with the host changing"], "method": "Plane-wave PAW DFT in our DFT code, on a free-standing monolayer that repeats only in its plane, with no symmetry and no vibrations. r²SCAN+rVV10 made 73 rough relaxations in a cell of 54 sites at one k-point, from different sites, remade bonds, random moves and net spins, and from the lowest neutral shapes among 120 relaxations in a learned potential. The search had no starts from the learned potential PET-MAD. In 3,051 other cases its starts gave a neutral form over 0.1 eV (4% of a typical gap) below the other first starts' in 1.0%, and such a form of another defect in 2.4%. That test covered only neutral states. r²SCAN+rVV10 relaxed the lowest few at each charge in the main cell of 150 sites at Γ, and HSE06, which has no dispersion here, relaxed the lowest few of those, and each charge's shape at the next. r²SCAN+rVV10 also tried HSE06's lowest. rev-vdW-DF2 relaxed only r²SCAN+rVV10's lowest, or failing that HSE06's. Each of these three functionals has its own lattice, which is held. Forces were brought under 0.025 eV/Å. The charges from −2 to +2 were tried. The screened hybrid is a single point on HSE06's structure. It is r²SCAN with a share of exact exchange that follows the sheet's calculated screening, from 16% at short range to 100% at long range. Spin–orbit coupling is only in the values that name it, which are single points with any moment along the normal. Each listed charge's lowest state in the main cell was tested by our DFT code's search for lower electronic states. A charged cell is corrected to a lone defect by our own form of the dielectric-slab correction (after Komsa and others, Phys. Rev. X 4, 031044), with r²SCAN+rVV10's static polarisabilities and the far atoms' potentials.", "lab_check_and_known_error": "This kind missed its lab check for levels, sites and ionisation energies, and passed it for the type of doping. The levels were measured by tunnelling in Mo and W dichalcogenides on substrates, while these sheets are free, and are themselves uncertain by 0.1 to 0.35 eV. With spin–orbit shifts added, HSE06's one-electron levels missed 21 measured depths by 0.30 eV on average (14% of the gap, against a mark of 10%), mostly by being shallower, and ordered 87% of clearly different pairs rightly. Its charge transition levels missed 12 by 0.29 eV (15%), the screened hybrid's by 0.27 (14%), and both ordered only 55% rightly. HSE06 had the measured type of doping in 24 of 26 cases, and the site, shape or spin in 10 of 14, some of them measured on thicker crystals, and two hosts' ionisation energies missed by 3% on average. Before doubtful measurements were set aside those were 25 of 29, 10 of 15 and, for three hosts, 6%. No formation energy was checked against a measurement. In r²SCAN+rVV10, and mostly in Mo and W dichalcogenides, a cell about twice as large moved formation energies and levels by 0.02 eV on average (under 1% of the mean energy or gap), though a shallow carrier's can move by 0.2. In that functional VASP repeated 49 formation energies to 0.02 eV on average (0.7% of their mean size), and 99 levels to under 0.01 eV (0.3% of the gap). In 59 cases from across this kind, a search with three times the starts found an HSE06 state that was over 0.1 eV lower (4% of a typical gap) at 10 of 195 charges, by up to 0.85 eV, though at none in a Mo or W dichalcogenide.", "definitions": "A defect counts as named while its guests stay near their sites and no other atom leaves its own by most of a bond. Other defects of the same atoms, such as swaps, weren't searched in full. Charge transition levels are thermodynamic, between the lowest shapes and spins found at each charge, and include the weakly screened energy of charging a sheet in vacuum. Of the band gaps, only the screened hybrid's and G₀W₀'s have that energy too, so a level just beyond another method's edge (a negative depth) can be inside a free sheet's gap. The screened hybrid's depths can be a few tenths of an eV too large, as its gap is mostly wider than G₀W₀'s and lacks spin–orbit coupling. A substrate or a dielectric would narrow the gap, and make donors and acceptors shallower. A carrier spreads over the cell if its mean weight on the outer half of the atoms is over 60% of that on all. A charge that is only such a carrier isn't counted, and a method that doesn't hold a charge has no value for its levels. A defect that is positive at mid-gap acts as a donor, and one that is negative as an acceptor, while a neutral one may still be a deep trap. There two charges are given where a level lies within 0.1 eV, and a neutral defect's spread carrier counts as given up. The screening length is 2π times the in-plane polarisability. One-electron levels are Kohn–Sham eigenvalues above that method's valence band, aligned by the far atoms with no charge correction. They're among the ten bands on either side of the last filled one, less those that spread over the cell. Without spin or spin–orbit coupling each holds two electrons. HSE06's solid reservoirs have r²SCAN+rVV10's cells, which are scaled to its own minimum unless they hold layers, chains or molecules. In a limit that is rich in one of the host's elements, the monolayer sets the other's, and no further compound is considered. A method in which the monolayer is unstable against its elements has no such limits. Heights count from the bent sheet, and nearest atoms are in Å from the defect's middle, with z along the normal. Moments are Hirshfeld's. A small v is a vacancy.", "notes": ["v_Cl–v_Cl(+1) is counted, in r²SCAN+rVV10 and the runs that start from it, with another shape. There: A site of Cl is empty, and around it Bi–O is 2.25 (×2) and 2.32 (×6) Å, against 2.30 Å in the perfect sheet. A site of Cl is empty, and around it Bi–O is 2.25 (×2) and 2.32 (×6) Å, against 2.30 Å in the perfect sheet. The two sites are 3.86 Å apart, in one plane of atoms."], "host_values": {"lattice_constants_Å": {"HSE06": [3.855], "r²SCAN+rVV10": [3.851], "rev-vdW-DF2": [3.877]}, "bonds_in_HSE06_Å": {"Bi–O": [2.3], "Bi–Cl": [3.06]}, "band_gap_eV": {"HSE06": 3.77, "screened hybrid": 4.93, "r²SCAN+rVV10": 3.2, "rev-vdW-DF2": 2.75, "r²SCAN+rVV10 with spin–orbit coupling": 2.85, "G₀W₀ from r²SCAN, on HSE06's structure": 4.82}, "valence_band_from_the_vacuum_eV": {"HSE06": -8.18, "screened hybrid": -8.81, "r²SCAN+rVV10": -7.71, "rev-vdW-DF2": -7.66, "r²SCAN+rVV10 with spin–orbit coupling": -7.74}, "static_screening_length_in_r²SCAN+rVV10_Å": 226.0, "carriers_trapped_by_the_perfect_sheet": {"about": "In the same cells and methods, the sheet with no defect was searched for a pair of holes or of electrons that traps itself, from joined atoms and broken bonds, and in HSE06 for a single carrier, from a few distortions. A positive depth means that they are lower trapped than in the band, and a negative one that the state is metastable. No barrier to trapping was calculated, and none of this was checked against a measurement.", "states": [{"carriers": "two electrons", "structure_in_HSE06": "Of the host's atoms, these have drawn together: Bi–Bi from 3.86 to 3.00 Å. Of the host's atoms, these have drawn apart: Bi–O from 2.30 to 2.90 Å and Bi–O from 2.30 to 2.91 Å.", "transition": "(0/-2)", "below_the_conduction_band_eV": {"HSE06": -0.48, "screened hybrid": 0.02, "r²SCAN+rVV10": -0.71}}, {"carriers": "a hole", "structure_in_HSE06": "No bond is made or broken. The largest moment is 0.16 μB, on Bi.", "transition": "(+1/0)", "above_the_valence_band_eV": {"HSE06": -0.05, "screened hybrid": 0.51}}, {"carriers": "two holes", "structure_in_HSE06": "One O lies 1.30 Å sideways from a site of O, with 1 O at 1.45 Å and 2 Bi at 2.29 Å. From it, that site's other neighbours are 3 O at 3.00 (×2) and 3.87 Å and 2 Bi at 3.45 Å.", "transition": "(+2/0)", "above_the_valence_band_eV": {"HSE06": 0.07, "screened hybrid": 0.5, "r²SCAN+rVV10": -0.53}}]}, "formation_energy_eV_per_formula_unit": {"HSE06": -3.67, "r²SCAN+rVV10": -4.31, "rev-vdW-DF2": -4.11}}, "formation_energy_when_neutral_eV": {"from Cl₂ gas": {"HSE06": 5.99, "r²SCAN+rVV10": 6.98, "rev-vdW-DF2": 6.46}}, "energy_to_part_it_into_its_two_neutral_defects_eV": {"HSE06": 0.56, "r²SCAN+rVV10": 0.48, "rev-vdW-DF2": -0.06}, "charge_with_the_Fermi_level_at_mid_gap": {"HSE06": "+2", "screened hybrid": "+2", "r²SCAN+rVV10": "+2", "rev-vdW-DF2": "+2"}, "charges_stable_within_the_gap": {"HSE06": [2, 0, -2], "screened hybrid": [2, 0, -2]}, "charge_transition_levels": [{"transition": "(+2/+1)", "caution": "Some of these results are doubtful; see the notes after them.", "from_the_vacuum_eV": {"HSE06": -4.79, "screened hybrid": -4.87, "r²SCAN+rVV10": -4.88, "rev-vdW-DF2": -5.26, "r²SCAN+rVV10 with spin–orbit coupling": -5.19}, "above_the_valence_band_eV": {"HSE06": 3.39, "screened hybrid": 3.93, "r²SCAN+rVV10": 2.83, "rev-vdW-DF2": 2.4, "r²SCAN+rVV10 with spin–orbit coupling": 2.55}, "below_the_conduction_band_eV": {"HSE06": 0.38, "screened hybrid": 1.0, "r²SCAN+rVV10": 0.36, "rev-vdW-DF2": 0.35, "r²SCAN+rVV10 with spin–orbit coupling": 0.3}, "notes_on_the_results": {"caution": ["The defect overlaps its images, so this value depends on the cell's size. In r²SCAN+rVV10 it moves by +0.19 eV from Γ to the zone's boundary. In r²SCAN+rVV10, rev-vdW-DF2 and r²SCAN+rVV10 with spin–orbit coupling a carrier spreads over the cell, unlike in HSE06. At the charge +1, r²SCAN+rVV10 has another shape or spin than HSE06, and rev-vdW-DF2 starts from that. In HSE06 the charge +1 is never the lowest (negative U)."]}}, {"transition": "(+1/0)", "caution": "Some of these results are doubtful; see the notes after them.", "from_the_vacuum_eV": {"HSE06": -5.2, "screened hybrid": -5.18, "r²SCAN+rVV10": -5.02, "rev-vdW-DF2": -4.95, "r²SCAN+rVV10 with spin–orbit coupling": -5.31}, "above_the_valence_band_eV": {"HSE06": 2.98, "screened hybrid": 3.63, "r²SCAN+rVV10": 2.7, "rev-vdW-DF2": 2.71, "r²SCAN+rVV10 with spin–orbit coupling": 2.43}, "below_the_conduction_band_eV": {"HSE06": 0.79, "screened hybrid": 1.3, "r²SCAN+rVV10": 0.5, "rev-vdW-DF2": 0.04, "r²SCAN+rVV10 with spin–orbit coupling": 0.42}, "notes_on_the_results": {"caution": ["The defect overlaps its images, so this value depends on the cell's size. In r²SCAN+rVV10 it moves by -0.18 eV from Γ to the zone's boundary. In r²SCAN+rVV10, rev-vdW-DF2 and r²SCAN+rVV10 with spin–orbit coupling a carrier spreads over the cell, unlike in HSE06. At the charge +1, r²SCAN+rVV10 has another shape or spin than HSE06, and rev-vdW-DF2 starts from that. In HSE06 the charge +1 is never the lowest (negative U)."]}}, {"transition": "(0/-1)", "from_the_vacuum_eV": {"HSE06": -4.85, "screened hybrid": -4.92, "r²SCAN+rVV10": -4.8, "rev-vdW-DF2": -4.84, "r²SCAN+rVV10 with spin–orbit coupling": -5.01}, "above_the_valence_band_eV": {"HSE06": 3.33, "screened hybrid": 3.89, "r²SCAN+rVV10": 2.91, "rev-vdW-DF2": 2.82, "r²SCAN+rVV10 with spin–orbit coupling": 2.72}, "below_the_conduction_band_eV": {"HSE06": 0.44, "screened hybrid": 1.04, "r²SCAN+rVV10": 0.29, "rev-vdW-DF2": -0.07, "r²SCAN+rVV10 with spin–orbit coupling": 0.12}, "notes_on_the_results": {"caution": ["In HSE06 the charge -1 is never the lowest (negative U)."]}}, {"transition": "(-1/-2)", "from_the_vacuum_eV": {"HSE06": -5.08, "screened hybrid": -5.03, "r²SCAN+rVV10": -4.91, "rev-vdW-DF2": -5.04, "r²SCAN+rVV10 with spin–orbit coupling": -5.15}, "above_the_valence_band_eV": {"HSE06": 3.09, "screened hybrid": 3.78, "r²SCAN+rVV10": 2.8, "rev-vdW-DF2": 2.62, "r²SCAN+rVV10 with spin–orbit coupling": 2.58}, "below_the_conduction_band_eV": {"HSE06": 0.67, "screened hybrid": 1.15, "r²SCAN+rVV10": 0.4, "rev-vdW-DF2": 0.14, "r²SCAN+rVV10 with spin–orbit coupling": 0.26}, "notes_on_the_results": {"caution": ["In HSE06 the charge -1 is never the lowest (negative U)."]}}, {"transition": "(+2/0)", "from_the_vacuum_eV": {"HSE06": -4.99, "screened hybrid": -5.02, "r²SCAN+rVV10": -4.95, "rev-vdW-DF2": -5.11, "r²SCAN+rVV10 with spin–orbit coupling": -5.25}, "above_the_valence_band_eV": {"HSE06": 3.19, "screened hybrid": 3.78, "r²SCAN+rVV10": 2.76, "rev-vdW-DF2": 2.55, "r²SCAN+rVV10 with spin–orbit coupling": 2.49}, "below_the_conduction_band_eV": {"HSE06": 0.58, "screened hybrid": 1.15, "r²SCAN+rVV10": 0.43, "rev-vdW-DF2": 0.2, "r²SCAN+rVV10 with spin–orbit coupling": 0.36}}, {"transition": "(0/-2)", "from_the_vacuum_eV": {"HSE06": -4.97, "screened hybrid": -4.97, "r²SCAN+rVV10": -4.86, "rev-vdW-DF2": -4.94, "r²SCAN+rVV10 with spin–orbit coupling": -5.08}, "above_the_valence_band_eV": {"HSE06": 3.21, "screened hybrid": 3.83, "r²SCAN+rVV10": 2.85, "rev-vdW-DF2": 2.72, "r²SCAN+rVV10 with spin–orbit coupling": 2.65}, "below_the_conduction_band_eV": {"HSE06": 0.56, "screened hybrid": 1.1, "r²SCAN+rVV10": 0.34, "rev-vdW-DF2": 0.04, "r²SCAN+rVV10 with spin–orbit coupling": 0.19}}], "agreement_of_the_methods": "HSE06, r²SCAN+rVV10 and rev-vdW-DF2 agree on the sign of the formation energy from the elements, and span 0.99 eV, or 14% of the largest. HSE06, screened hybrid, r²SCAN+rVV10 and rev-vdW-DF2 agree on its charge at mid-gap. From the vacuum, the 4 functionals' (+2/+1) levels span 0.47 eV, or 12% of HSE06's gap. From the vacuum, the 4 functionals' (+1/0) levels span 0.25 eV, or 7% of HSE06's gap. From the vacuum, the 4 functionals' (0/-1) levels span 0.12 eV, or 3% of HSE06's gap. From the vacuum, the 4 functionals' (-1/-2) levels span 0.17 eV, or 5% of HSE06's gap. From the vacuum, the 4 functionals' (+2/0) levels span 0.16 eV, or 4% of HSE06's gap. From the vacuum, the 4 functionals' (0/-2) levels span 0.11 eV, or 3% of HSE06's gap.", "states": [{"charge": 2, "method": "HSE06", "net_spin_μB": 0, "structure": "A site of Cl is empty, and around it Bi–O is 2.24 (×2), 2.33 (×3) and 2.35 (×3) Å, against 2.30 Å in the perfect sheet. A site of Cl is empty, and around it Bi–O is 2.24 (×2), 2.33 (×3) and 2.35 (×3) Å, against 2.30 Å in the perfect sheet. The two sites are 3.86 Å apart, in one plane of atoms.", "one_electron_levels_in_the_gap_eV": {"HSE06": [], "r²SCAN+rVV10 with spin–orbit coupling": []}, "charge_correction_eV": 2.21, "nearest_atoms": ["Bi -2.06 0.00 1.20", "Bi 2.06 0.00 1.21", "Bi -2.00 3.94 1.23", "Bi 2.00 -3.94 1.24", "Bi -2.00 -3.94 1.24", "Bi 2.00 3.95 1.24", "O 0.00 0.00 0.10", "O 0.00 3.83 0.04", "O 0.00 -3.83 0.04", "O 1.93 1.91 0.05", "O -1.93 -1.91 0.05", "O -1.93 1.91 0.05", "O 1.93 -1.91 0.05", "Cl 3.85 1.91 2.67", "Cl 3.85 -1.92 2.67", "Cl 0.00 5.78 2.66", "Cl -3.85 -1.92 2.67", "Cl 0.00 -5.78 2.66", "Cl -3.86 1.92 2.67", "Bi 0.00 -1.91 -1.22", "Bi 0.00 1.92 -1.22"]}, {"charge": 1, "method": "HSE06", "net_spin_μB": 1, "structure": "A site of Cl is empty, and around it Bi–O is 2.24 (×3), 2.28 and 2.34 (×4) Å, against 2.30 Å in the perfect sheet. A site of Cl is empty, and around it Bi–O is 2.24 (×2), 2.33 (×2), 2.34 (×3) and 2.36 Å, against 2.30 Å in the perfect sheet. The two sites are 3.86 Å apart, in one plane of atoms. Of the host's atoms, these have drawn apart: Bi–O from 2.30 to 2.77 Å and Bi–O from 2.30 to 2.80 Å.", "largest_moments_μB": ["Bi 0.62", "Bi 0.05", "Bi 0.05"], "one_electron_levels_in_the_gap_eV": {"HSE06": ["2.29: up, filled, 66% on Bi, 24% on O, 10% on Cl", "3.71: down, empty, 61% on Bi, 26% on O, 13% on Cl"], "r²SCAN+rVV10 with spin–orbit coupling": []}, "charge_correction_eV": 0.6, "nearest_atoms": ["Bi -1.67 -3.62 1.50", "Bi -2.03 0.01 1.20", "Bi 2.01 -3.92 1.23", "Bi 2.05 0.00 1.20", "Bi 2.00 3.95 1.24", "Bi -2.00 3.96 1.23", "O 0.01 0.00 0.06", "O -1.91 1.93 0.05", "O 1.93 1.92 0.05", "O 0.01 3.85 0.04", "O 0.02 -3.84 0.03", "O -1.94 -1.91 0.04", "O 1.93 -1.91 0.03", "Cl -3.82 1.93 2.68", "Cl -3.82 -1.93 2.68", "Cl -0.02 -5.75 2.68", "Cl 3.83 1.91 2.68", "Cl 3.84 -1.91 2.67", "Cl 0.01 5.78 2.67", "Bi 0.00 1.94 -1.23", "Bi 0.03 -1.88 -1.25"], "next_states_found": [{"higher_by_eV": {"HSE06": 0.02}, "net_spin_μB": 1, "structure": "A site of Cl is empty, and around it Bi–O is 2.24 (×2), 2.33 (×4) and 2.34 (×2) Å, against 2.30 Å in the perfect sheet. A site of Cl is empty, and around it Bi–O is 2.24 (×2), 2.33 (×4) and 2.34 (×2) Å, against 2.30 Å in the perfect sheet. The two sites are 3.86 Å apart, in one plane of atoms."}]}, {"charge": 0, "method": "HSE06", "net_spin_μB": 0, "structure": "A site of Cl is empty, and around it Bi–O is 2.20, 2.23, 2.26, 2.29, 2.31 (×2) and 2.33 (×2) Å, against 2.30 Å in the perfect sheet. A site of Cl is empty, and around it Bi–O is 2.26, 2.30, 2.33 (×4) and 2.34 (×2) Å, against 2.30 Å in the perfect sheet. The two sites are 3.86 Å apart, in one plane of atoms. Of the host's atoms, these have drawn together: Bi–Bi from 3.86 to 3.40 Å. Of the host's atoms, these have drawn apart: Bi–Cl from 3.06 to 3.72 Å, Bi–O from 2.30 to 3.17 Å and Bi–O from 2.30 to 3.21 Å.", "one_electron_levels_in_the_gap_eV": {"HSE06": ["2.44: filled, 71% on Bi, 20% on O, 9% on Cl"], "r²SCAN+rVV10 with spin–orbit coupling": ["1.99 (×2): filled"]}, "nearest_atoms": ["Bi -1.42 -3.41 1.71", "Bi 1.92 -3.84 1.26", "Bi -1.98 -0.02 1.21", "Bi 2.02 -0.02 1.20", "Bi -1.99 3.95 1.22", "Bi 2.00 3.95 1.23", "O 1.92 1.93 0.05", "O -1.89 1.95 0.03", "O 0.02 0.02 0.02", "O 0.02 3.87 0.03", "O -1.93 -1.88 0.03", "O 1.94 -1.90 0.00", "O 0.04 -3.86 0.00", "Cl -3.78 -1.86 2.70", "Cl -3.81 1.96 2.69", "Cl 0.05 -5.74 2.70", "Cl 3.82 1.91 2.69", "Cl 3.83 -1.90 2.68", "Cl 0.01 5.78 2.68", "Bi 0.00 1.96 -1.25", "Bi 0.02 -1.88 -1.26"], "next_states_found": [{"higher_by_eV": {"HSE06": 0.01}, "net_spin_μB": 0, "structure": "A site of Cl is empty, and around it Bi–O is 2.19, 2.25 (×2), 2.29 (×2), 2.32 (×2) and 2.34 Å, against 2.30 Å in the perfect sheet. A site of Cl is empty, and around it Bi–O is 2.18, 2.25, 2.28, 2.30, 2.34 (×2), 2.38 and 3.31 Å, against 2.30 Å in the perfect sheet. The two sites are 3.86 Å apart, in one plane of atoms. Of the host's atoms, these have drawn together: Bi–Bi from 3.86 to 3.24 Å. Of the host's atoms, these have drawn apart: Bi–Cl from 3.06 to 3.82 Å, Bi–O from 2.30 to 3.17 Å and Bi–O from 2.30 to 3.31 Å."}]}, {"charge": -1, "method": "HSE06", "net_spin_μB": 1, "structure": "A site of Cl is empty, and around it Bi–O is 2.17, 2.25 (×2), 2.29, 2.31 (×2), 2.34 and 2.82 Å, against 2.30 Å in the perfect sheet. A site of Cl is empty, and around it Bi–O is 2.19, 2.26 (×2), 2.29, 2.34 (×2), 2.38 and 3.34 Å, against 2.30 Å in the perfect sheet. The two sites are 3.86 Å apart, in one plane of atoms. Of the host's atoms, these have drawn together: Bi–Bi from 3.86 to 3.17 Å and Bi–Bi from 3.86 to 3.37 Å. Of the host's atoms, these have drawn apart: Bi–Cl from 3.06 to 3.85 Å, Bi–O from 2.30 to 2.82 Å, Bi–O from 2.30 to 3.34 Å and Bi–O from 2.30 to 3.58 Å.", "largest_moments_μB": ["Bi 0.69", "Bi 0.12"], "one_electron_levels_in_the_gap_eV": {"HSE06": ["1.54: up, filled, 74% on Bi, 18% on O, 7% on Cl", "1.93: up, filled, 72% on Bi, 19% on O, 9% on Cl", "1.76: down, filled, 73% on Bi, 20% on O, 7% on Cl", "3.50: down, empty, 71% on Bi, 20% on O, 9% on Cl"], "r²SCAN+rVV10 with spin–orbit coupling": ["1.20: filled", "1.48: filled", "2.10: filled", "2.69: empty"]}, "charge_correction_eV": 0.47, "nearest_atoms": ["Bi -1.16 -0.46 1.98", "Bi -1.81 -3.50 1.37", "Bi -2.03 3.84 1.23", "O 0.04 -0.08 0.11", "Bi 2.00 -3.89 1.22", "Bi 2.00 3.93 1.25", "Bi 2.10 -0.04 1.23", "O 0.05 3.84 0.07", "O 1.94 1.90 0.08", "O 0.04 -3.80 0.02", "O 1.99 -1.92 0.00", "O -1.94 2.07 -0.05", "O -1.96 -2.02 -0.22", "Cl 0.01 -5.70 2.68", "Bi -0.06 1.93 -1.16", "Cl 3.86 1.89 2.72", "Cl 0.05 5.80 2.72", "Cl 3.88 -1.91 2.71", "Bi -0.01 -1.90 -1.27", "Cl -3.93 -2.02 2.74", "Cl -3.99 2.05 2.69"]}, {"charge": -2, "method": "HSE06", "net_spin_μB": 0, "structure": "One Bi lies 0.91 Å outwards and 1.19 Å sideways from a site of Bi, with 1 O at 2.30 Å and 2 Bi at 3.00 and 3.16 Å. From it, that site's other neighbours are 3 O at 3.05, 3.58 and 3.93 Å and 2 Cl at 3.56 and 4.11 Å. A site of Cl is empty, and around it Bi–O is 2.15, 2.25, 2.28 (×2) and 2.33 (×2) Å, against 2.30 Å in the perfect sheet. A site of Cl is empty, and around it Bi–O is 2.18, 2.25, 2.30, 2.34 (×2) and 2.52 Å, against 2.30 Å in the perfect sheet. Of the host's atoms, these have drawn apart: Bi–O from 2.30 to 2.78 Å.", "Bader_charges_e": ["Bi +0.22"], "one_electron_levels_in_the_gap_eV": {"HSE06": ["1.53: filled, 75% on Bi, 18% on O, 6% on Cl", "1.93: filled, 72% on Bi, 19% on O, 9% on Cl"], "r²SCAN+rVV10 with spin–orbit coupling": ["1.08 (×2): filled", "1.85 (×2): filled"]}, "charge_correction_eV": 2.05, "nearest_atoms": ["Bi -0.18 -0.41 2.18", "O 0.74 0.06 0.12", "O -1.24 2.21 -0.02", "O -3.31 0.10 -0.13", "O -1.27 -1.92 -0.24", "Bi -1.13 -3.32 1.39", "Bi 2.70 -0.01 1.40", "Bi -1.32 3.98 1.25", "Bi 2.68 -3.75 1.23", "Bi 2.71 4.03 1.25", "O 0.72 3.99 0.09", "O 0.74 -3.65 0.04", "O 2.64 2.12 0.06", "Cl -3.31 2.19 2.71", "O 2.72 -1.80 0.04", "Cl -3.32 -1.96 2.76", "Bi -3.07 1.97 -1.20", "Bi 0.67 2.06 -1.11", "Bi 0.68 -1.75 -1.24", "Bi -3.17 -1.78 -1.29", "Bi -4.99 0.14 1.22", "Cl 0.70 -5.57 2.71", "Cl 4.55 -1.77 2.76", "Cl 0.72 5.97 2.75", "Cl 4.62 2.11 2.75", "Cl -1.23 0.16 -2.70", "O -5.10 2.10 0.02", "O -3.18 4.04 0.05", "O -3.26 -3.71 -0.04", "O -5.13 -1.82 0.00"], "next_states_found": [{"higher_by_eV": {"HSE06": 0.11}, "net_spin_μB": 0, "structure": "One Bi lies 0.86 Å outwards and 0.99 Å sideways from a site of Bi, with 1 O at 2.31 Å and 1 Bi at 2.90 Å. From it, that site's other neighbours are 3 O at 3.23 (×2) and 3.81 Å and 2 Cl at 3.76 Å. A site of Cl is empty, and around it Bi–O is 2.16, 2.25, 2.29, 2.33 (×2) and 2.47 Å, against 2.30 Å in the perfect sheet. A site of Cl is empty, and around it Bi–O is 2.16, 2.25, 2.29, 2.34 (×2) and 2.46 Å, against 2.30 Å in the perfect sheet."}]}], "lowest_neutral_shapes_of_the_search": [{"method": "r²SCAN+rVV10, roughly, in the small cell", "above_the_lowest_eV": 0.0, "net_spin_μB": 0, "structure": "A site of Cl is empty, and around it Bi–O is 2.26, 2.29 (×2), 2.31 (×2), 2.33 (×2) and 2.36 Å, against 2.30 Å in the perfect sheet. A site of Cl is empty, and around it Bi–O is 2.24 (×2), 2.28 (×3) and 2.31 (×3) Å, against 2.30 Å in the perfect sheet. The two sites are 3.86 Å apart, in one plane of atoms. Of the host's atoms, these have drawn together: Bi–Bi from 3.85 to 3.37 Å. Of the host's atoms, these have drawn apart: Bi–Cl from 3.06 to 3.64 Å, Bi–O from 2.30 to 3.09 Å and Bi–O from 2.30 to 3.17 Å."}, {"method": "r²SCAN+rVV10, roughly, in the small cell", "above_the_lowest_eV": 0.01, "net_spin_μB": 0, "structure": "A site of Cl is empty, and around it Bi–O is 2.25 (×4), 2.27 (×2) and 2.32 (×2) Å, against 2.30 Å in the perfect sheet. A site of Cl is empty, and around it Bi–O is 2.24 (×2), 2.32 (×4) and 2.35 (×2) Å, against 2.30 Å in the perfect sheet. The two sites are 3.86 Å apart, in one plane of atoms. Of the host's atoms, these have drawn together: Bi–Bi from 3.85 to 3.20 Å. Of the host's atoms, these have drawn apart: Bi–O from 2.30 to 2.78 Å, Bi–O from 2.30 to 2.81 Å, Bi–O from 2.30 to 2.87 Å and Bi–O from 2.30 to 2.90 Å."}, {"method": "r²SCAN+rVV10, roughly, in the small cell", "above_the_lowest_eV": 0.07, "net_spin_μB": 0, "structure": "A site of Cl is empty, and around it Bi–O is 2.20, 2.25, 2.27, 2.31 (×3) and 2.32 (×2) Å, against 2.30 Å in the perfect sheet. A site of Cl is empty, and around it Bi–O is 2.19, 2.27 (×2), 2.30 (×2), 2.32, 2.35 and 3.24 Å, against 2.30 Å in the perfect sheet. The two sites are 3.86 Å apart, in one plane of atoms. Of the host's atoms, these have drawn together: Bi–Bi from 3.85 to 3.31 Å. Of the host's atoms, these have drawn apart: Bi–Cl from 3.06 to 3.76 Å, Bi–O from 2.30 to 3.14 Å and Bi–O from 2.30 to 3.24 Å."}], "run_times": ["r²SCAN+rVV10 single point in our DFT code (54 atoms): 20 s on 4 vCPUs (AMD EPYC).", "r²SCAN+rVV10 rough relaxations of the search, up to eight in turn, in our DFT code, 16 runs (52 atoms): 50 to 1,439 s each on 4 vCPUs (AMD EPYC 9755).", "relaxations with a learned potential, and not DFT (52 atoms): 4 s on one shared H100.", "r²SCAN+rVV10 single point in our DFT code, 7 runs (148 to 150 atoms): 66 to 243 s each on 16 vCPUs (AMD EPYC, AMD EPYC 9755, Intel Xeon 6975P-C).", "r²SCAN+rVV10 relaxation in our DFT code, 14 runs (148 atoms): 188 to 850 s each on 16 vCPUs (AMD EPYC 9755, Intel Xeon 6975P-C, Intel Xeon Platinum 8488C).", "HSE06 single point in our DFT code (150 atoms): 15 s on one H200.", "HSE06 relaxation in our DFT code, 17 runs (148 atoms): 14 to 34 s each on one H100.", "HSE06 search for a lower electronic state in our DFT code, 7 runs (148 atoms): 42 to 60 s each on one H100.", "r²SCAN+rVV10 search for a lower electronic state in our DFT code, 7 runs (148 atoms): 331 to 706 s each on 16 vCPUs (AMD EPYC 9755).", "screened hybrid single point in our DFT code (150 atoms): 45 s on one H200.", "screened hybrid single point with a search for a lower electronic state in our DFT code, 5 runs (148 atoms): 55 to 139 s each on one H100.", "rev-vdW-DF2 single point in our DFT code (150 atoms): 45 s on 16 vCPUs (AMD EPYC).", "rev-vdW-DF2 relaxation with a search for a lower electronic state in our DFT code, 5 runs (148 atoms): 198 to 614 s each on 16 vCPUs (AMD EPYC 9755, Intel Xeon 6975P-C).", "r²SCAN+rVV10 spin–orbit single point in our DFT code (150 atoms): 15 s on one H200.", "r²SCAN+rVV10 spin–orbit single point with a search for a lower electronic state in our DFT code, 5 runs (148 atoms): 14 to 54 s each on one H100."]}